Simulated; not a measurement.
{"formula": "LaScMg4", "space_group": "F-43m", "property": "electric field gradients and quadrupole couplings", "method": {"name": "r²SCAN", "program": "dft", "known_error": "In our tests on 74 crystals, 83 quadrupole couplings of various elements lay typically 10% from the measured ones, and within 25% four times in five, though small ones can be far off."}, "notes": ["The gradients are for atoms at rest. Vzz is the tensor's principal value of largest size. A coupling is the size of eQVzz/h, for the isotope's tabulated quadrupole moment Q (Stone, IAEA, INDC(NDS)-0833, 2021)."], "structure": {"cell": {"a": 8.524}, "sites": [["La", "4a", 0, 0, 0], ["Sc", "4c", 0.25, 0.25, 0.25], ["Mg", "16e", 0.6244, 0.6244, 0.6244]], "relaxed_in": "r²SCAN", "starting_structure": "a calculated one from the Alexandria database"}, "values": {"sites": {"La": {"Vzz_1e21_V_per_m2": 0.0}, "Sc": {"Vzz_1e21_V_per_m2": 0.0}, "Mg": {"Vzz_1e21_V_per_m2": 0.4, "asymmetry": 0.0, "Vzz_axis": "along ⟨111⟩", "isotope": "25Mg", "quadrupole_coupling_size_MHz": 1.93, "highest_NQR_line_MHz": 0.579}}}, "ground_state": {"method": "r²SCAN", "program": "dft", "energy_above_hull_meV_per_atom": 57, "magnetic_order": "none"}, "notes_on_the_results": {"notes": ["Among the atoms of Mg, Vzz lies along 4 different directions."]}, "run_times": {"this_property": ["r²SCAN single point with electric field gradients, 2 runs (6 atoms): 20 s (11×11×11 k-mesh) and 31 s (14×14×14 k-mesh) on 4 vCPUs (Intel Xeon)."]}}